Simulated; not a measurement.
{"formula": "Ta4InSiC2", "space_group": "P-6m2", "property": "Bader charges", "method": {"name": "r²SCAN, with Bader's analysis of the density", "program": "our DFT code", "known_error": "In our tests on over 100 crystals, our DFT code's and VASP's mean charges of an element differed by 0.01 e in the median, and by about 0.3 e at most, in perchlorates, where our DFT code's match a calculation with all the electrons."}, "notes": ["Sites are numbered by element in the order of the structure's list, and are given only where an element's atoms differ by 0.05 e or more.", "A Bader charge is not an oxidation state: in a salt it's usually smaller, and in an alloy it also counts how the atoms share the space.", "Our own script averages the atoms' charges, and gives any maximum of the density on a bond between two like atoms of a non-metal or metalloid to those atoms.", "Electrons between the atoms, as in an electride, count as an atom's unless the density has a maximum there.", "The values leave out spin–orbit coupling."], "structure": {"cell": {"a": 3.18, "c": 13.352}, "sites": [["Ta", "2g", 0, 0, 0.3584], ["Ta", "2h", "1/3", "2/3", 0.1788], ["In", "1a", 0, 0, 0], ["Si", "1d", "1/3", "2/3", 0.5], ["C", "2i", "2/3", "1/3", 0.267]], "relaxed_in": "r²SCAN", "starting_structure": "a calculated one from the Open Quantum Materials Database"}, "values": {"mean_charges_e": {"Ta": 1.37, "In": -0.5, "Si": -0.96, "C": -2.0}, "charges_of_unlike_sites_e": {"Ta1": 1.46, "Ta2": 1.27}, "mean_basin_volumes_Å3": {"Ta": 13.6, "In": 22.1, "Si": 17.7, "C": 11.3}}, "ground_state": {"method": "r²SCAN", "program": "our DFT code", "energy_above_hull_meV_per_atom": 98, "magnetic_order": "none"}, "run_times": {"this_property": ["Our DFT code, r²SCAN single point with Bader charges (8 atoms, 1,024 k-points): 43 s on 4 vCPUs (Intel Xeon)."]}}